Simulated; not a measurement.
{"formula": "Li2HgSI2", "space_group": "Cmc2_1", "property": "spin–orbit splittings at the band edges", "method": {"name": "r²SCAN with spin–orbit coupling", "program": "dft", "known_error": "In our tests on 11 semiconductors with no atom heavier than tellurium, r²SCAN's split-off energies were typically 5% under the measured ones (in Carrier and Wei, arXiv:cond-mat/0403409), while its gaps are usually too narrow, and its spin splittings have had only one test against measurement (Sakano et al., arXiv:1205.3005)."}, "notes": ["The bands, and so the gap, were made self-consistent with spin–orbit coupling, with no atom moved.", "Coordinates of k are in the reciprocal axes of the conventional cell.", "The remaining notes are on the crystal's structure and ground state.", "The gap in r²SCAN+rVV10 is typically 20 to 30% too narrow, by our tests.", "With spin–orbit coupling a gap in r²SCAN+rVV10 is usually too narrow, so it needn't be nearer the real one than the gap without."], "structure": {"cell": {"a": 13.438, "b": 7.392, "c": 7.085}, "sites": [["Li", "8b", 0.1616, 0.1564, 0], ["Hg", "4a", 0, 0.4759, 0.3608], ["S", "4a", 0, 0.2898, 0.0895], ["I", "8b", 0.1599, 0.1993, 0.6078]], "relaxed_in": "r²SCAN+rVV10", "starting_structure": "a calculated one, made by putting other elements into a structure from the Materials Project or the Crystallography Open Database and relaxing it with the learned potential PET-OMat"}, "values": {"r²SCAN_gap_without_the_coupling_eV": 3.42, "r²SCAN_gap_with_the_coupling_eV": 3.21, "valence_top_at": "near k = (0.06, 0.02, 0)", "conduction_bottom_at": "Γ", "valence_spin_splitting_meV": 16, "valence_spin_splitting_coefficient_α_eV_Å": 0.28, "conduction_spin_splitting_meV": 0, "conduction_spin_splitting_coefficient_α_eV_Å": "under 0.05"}, "ground_state": {"method": "r²SCAN+rVV10", "program": "dft", "energy_above_hull_meV_per_atom": 0, "magnetic_order": "none"}, "notes_on_the_results": {"notes": ["Without the coupling, neither edge is a threefold level that lies clear of the other bands, so no split-off energy is given.", "Spins at the valence edge: the band's two branches lie 16 meV apart. The edge lies 0.034 Å⁻¹ from Γ, where time reversal makes them meet, and 4.0 meV higher than the band there. Near Γ they part by 2αk, with a linear coefficient α of 0.28 eV Å along [1 0 0], 0.06 along [0 1 0], and next to nothing at right angles to both. The spins keep mostly to one axis, along [0 1 0]. Their component along it makes up 100% of their squared length, with each direction of k weighted by its splitting squared. But the spin–orbit field that splits the branches keeps less to one axis than the spins do, since they follow it more fully along some axes than along others. The field's share, which is the largest α² over the sum of α² along α's three principal axes, is 96%, and counts as the overall share. Rashba's pattern makes up 56% of the spins' squared length, with the same weights.", "Spins at the conduction edge: the band's two branches lie within 1 meV of each other. Near Γ they have no splitting that is linear in k, or one with a coefficient under 0.05 eV Å. The fit gives about 0.015, which is too small to be resolved here."]}, "run_times": {"this_property": ["r²SCAN single point, 2 runs (12 atoms): 15 s (36 k-points) and 30 s (120 k-points) on 4 vCPUs (Intel Xeon).", "r²SCAN single point with band energies (12 atoms, 36 k-points, bands at 51 k-points): 18 s on 16 vCPUs (Intel Xeon).", "r²SCAN single point with band energies, 4 runs (12 atoms, 36 k-points): from 18 s (bands at 7 k-points) to 29 s (bands at 18 k-points) on 4 vCPUs (Intel Xeon), summing to 92 s.", "r²SCAN+SOC single point with band energies (12 atoms, 36 k-points, with a search for the band edges over many further k-points): 73 s on 16 vCPUs (Intel Xeon).", "Together these used 33 vCPU-minutes."]}}